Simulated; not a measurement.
{"subject": "Diffusion of one Rh adatom on Re(0001)", "series": ["Adatoms on Re(0001), in which the adatom changes", "Rh adatoms on metals' close-packed faces, in which the substrate's metal changes"], "substrate": "The cell has Re₆₄ and one adatom, in 11.01 × 11.01 Å at 60°, and is 22.2 Å high. It was cut from the hcp crystal (a = 2.752 Å in r²SCAN+rVV10, and r²SCAN+rVV10's c/a of 1.618), with close-packed rows along x, and its lowest 32 atoms are held. The clean slab was relaxed in each semilocal method, also from one random shake, which found nothing lower by over 0.02 eV. No other reconstruction was tried, whatever the real face does.", "method": {"r²SCAN+rVV10": "Plane-wave PAW in the DFT code, with a cutoff of 450 eV (the middle of a smooth one), 3 × 3 k-points centred on Γ, Gaussian smearing of 0.15 eV extrapolated to zero, and a dipole correction. Spin is collinear, with a free moment. Each site and saddle is converged to 0.03 eV/Å on DFT's own forces, and each saddle's DFT curvature along its path is negative or nearly zero, unless a doubt says otherwise. Forces had an SCF tolerance of 1e-6 eV an atom, which is looser than the default. Each energy had the default, and the program's search for lower electronic states.", "PBEsol": "Converged in the same way at its own lattice constant (-0.0%), with a cutoff of 420 eV. Its points began at r²SCAN+rVV10's, and it had no search of its own for other sites or paths.", "RPBE": "Converged in the same way at its own lattice constant (+1.2%), with a cutoff of 420 eV. Its points began at r²SCAN+rVV10's, and it had no search of its own for other sites or paths.", "search": "The learned potential PET-MAD-S v1.6.0 and then PET-OMAD-S v1.0.0, corrected to this case's 12 r²SCAN+rVV10 points, proposed the structures. From 6 unlike places it found 2 sites and traced 2 paths between sites, and 1 exchange with one surface atom, of which DFT followed the lowest if it came within about 0.6 eV of the hops. Every energy here is DFT's, but which sites a saddle joins, and the stability of each point in other directions, rest on that corrected potential. An exchange that DFT didn't follow can still end far below the adatom's lowest site.", "left_out": "The energies have no zero-point or thermal part, and no spin–orbit coupling. The cell is neutral, and the surface has no defects but those named."}, "known_errors": ["Against 87 measured barriers on flat faces, mostly of metals, r²SCAN+rVV10's median error is 26% (0.08 eV), more often too high than too low, which misses our mark of 20%. Between cases that share an adatom or a substrate and differ by over 0.1 eV, it has the right order in 169 of 186 pairs, with a mean error of 47% of the mean difference. The measurements have errors too, and those of different laboratories sometimes differ severalfold. On the 67 that all three have, the median errors are 25% in r²SCAN+rVV10, 26% in PBEsol and 19% in RPBE.", "Against 26 measured adsorption energies of metal atoms, nearly all on metals, r²SCAN+rVV10's median error is 26% (0.53 eV; always guessing the measured median gives 15%), and it binds too strongly in 21. That misses our mark of 10%.", "A harder search from other starts, begun on another potential, was made for 24 random cases of this sort. It changed none of 31 barriers by over 0.03 eV, and 2 more had a value in only one of the searches. Rearranged structures are only met by chance, and it met one over 0.1 eV below the usual search's lowest in 1 of those cases. In one its lowest site was 1.6 eV (20%) higher.", "In 15 random cases on flat metals, two more layers with a finer k-mesh and more vacuum changed barriers by a mean of 0.01 eV (2% of their mean size) and at most 0.03 eV, and adsorption energies by a mean of 0.04 eV (1% or less of their mean size) and at most 0.14 eV. In 1 case the larger cell gave no barrier. In one more the two cells' lowest sites were unlike structures, 2.8 eV apart.", "In 11 random cases on flat metals, a wider cell changed barriers by a mean of 0.01 eV (3% of their mean size) and at most 0.07 eV, and adsorption energies by a mean of 0.04 eV (1% of their mean size) and at most 0.11 eV. In one more the two cells' lowest sites were unlike structures, 1.1 eV apart."], "meanings": "An adsorption energy is from the clean slab and the free atom, and is negative where the atom binds. A barrier for hopping is the highest saddle on the lowest route that was found from the adatom's lowest site to a copy of it, less that site's energy. A structure counts as rearranged, and not as a site, if an atom of the slab has left its place, or if the adatom lies over 2 Å below where it would touch the slab from above (by covalent radii).", "energies_eV": {"barrier for hopping, in the easiest direction": {"r²SCAN+rVV10": 0.564, "PBEsol": 0.59, "RPBE": 0.529}, "adsorption energy": {"r²SCAN+rVV10": -5.378, "PBEsol": -6.173, "RPBE": -4.842}}, "agreement_between_methods": ["The barrier for hopping spans 0.061 eV among these 3 methods, or 11% of their mean size.", "The adsorption energy spans 1.331 eV among these 3 methods, or 24% of their mean size.", "They agree on the sign of each energy that more than one of them gives."], "rates_per_second": {"about": "At 25, 100, 250 and 400 °C, for crossing one copy of that saddle from the site that its barrier counts from, by transition-state theory with no tunnelling or recrossing. Every method takes r²SCAN+rVV10's prefactors, which treat the adatom alone, on a held slab, as a quantum harmonic oscillator. The prefactors haven't been checked against measurements, and an error of 0.1 eV in a barrier changes a rate 49-fold at 25 °C and 5.6-fold at 400 °C.", "hopping, in the easiest direction": {"prefactor": "3.7e12, 3.6e12, 3.6e12, 3.6e12 (from vibrations of 3.3, 3.3 and 6.6 THz at the site, and 3.3 and 6.1 THz across the saddle)", "r²SCAN+rVV10": "1.1e3, 8.8e4, 1.3e7, 2.2e8", "PBEsol": "3.9e2, 3.9e4, 7.5e6, 1.4e8", "RPBE": "4.2e3, 2.6e5, 2.9e7, 3.9e8", "fastest_over_slowest": "11, 6.7, 3.9, 2.9"}}, "routes_in_r²SCAN+rVV10": {"barrier for hopping, in the easiest direction": "Routes of this height span the whole plane. On the corrected potential one of them has 2 moves, of 1.6 and 1.6 Å, and advances by (1.4, -2.4) Å."}, "sites_and_saddles_in_r²SCAN+rVV10": {"lowest site": {"place": "an hcp hollow (above an atom of the second layer)", "nearest_neighbours_A": "3 Re at 2.46", "height_over_the_clean_slab's_outermost_atom_A": 1.89, "most_displaced_atom_of_the_slab": "Re, by 0.11 Å", "adatom's_Bader_charge_e": -0.4, "adatom's_Hirshfeld_moment_muB": 0.0, "change_in_the_work_function_eV": -0.34, "atoms_around_the_adatom_A": "Rh 0.00 0.00 0.00; Re 1.44 -0.83 -1.81; Re 0.00 1.67 -1.81; Re -1.44 -0.83 -1.81; Re 0.00 -3.18 -1.90; Re -2.75 1.59 -1.90; Re 2.75 1.59 -1.90; Re 0.00 0.00 -3.90"}, "saddle of the hop": {"energy_over_the_lowest_site_eV": 0.564, "place": "0.3 Å from a bridge", "nearest_neighbours_A": "2 Re at 2.43, 1 Re at 2.75", "height_over_the_clean_slab's_outermost_atom_A": 1.96, "most_displaced_atom_of_the_slab": "Re, by 0.13 Å", "adatom's_Bader_charge_e": -0.37, "adatom's_Hirshfeld_moment_muB": 0.47, "cell's_moment_muB": 0.9, "change_in_the_work_function_eV": -0.36, "adatom's_rough_share_of_the_motion_along_the_path": 0.92, "atoms_around_the_adatom_A": "Rh 0.00 0.00 0.00; Re 0.47 -1.45 -1.89; Re -1.02 1.13 -1.89; Re 1.77 1.02 -1.84; Re -2.33 -1.34 -1.93; Re 0.42 3.43 -1.96; Re 3.18 -1.35 -1.96; Re -0.96 -0.56 -3.99"}, "other site 1": {"energy_over_the_lowest_site_eV": 0.513, "place": "an fcc hollow (above no atom of the second layer)", "nearest_neighbours_A": "3 Re at 2.49", "height_over_the_clean_slab's_outermost_atom_A": 1.98, "most_displaced_atom_of_the_slab": "Re, by 0.13 Å", "adatom's_Bader_charge_e": -0.39, "adatom's_Hirshfeld_moment_muB": 0.0, "change_in_the_work_function_eV": -0.36, "atoms_around_the_adatom_A": "Rh 0.00 0.00 0.00; Re 1.42 0.82 -1.87; Re -1.43 0.82 -1.87; Re 0.00 -1.65 -1.87; Re 2.75 -1.59 -1.98; Re 0.00 3.18 -1.98; Re -2.76 -1.59 -1.98"}}, "clean_surface": {"work_function_eV": {"r²SCAN+rVV10": 5.11, "PBEsol": 5.07, "RPBE": 4.8}, "top_layer's_d_band_centre_from_the_Fermi_level_eV": {"r²SCAN+rVV10": {"Re": -0.39}}}, "free_atom": {"moment_muB": {"r²SCAN+rVV10": 3.0, "PBEsol": 3.0, "RPBE": 3.0}}, "run_times": ["r²SCAN+rVV10 relaxation of a bulk metal in the DFT code (2 atoms): 15 s on 8 vCPUs (AMD EPYC).", "r²SCAN+rVV10 relaxation of a clean slab (64 atoms): 492 s on 16 vCPUs (AMD EPYC).", "search for sites and paths on the learned potential PET-MAD-S v1.6.0 (65 atoms): 202 s on 8 vCPUs (AMD EPYC).", "r²SCAN+rVV10 single points that steer the search in the DFT code, 2 runs (65 atoms): 15 to 20 s each on one H100.", "search for sites and paths on the learned potential PET-OMAD-S v1.0.0, corrected to the DFT points so far, 3 runs (65 atoms): 74 to 98 s each on 8 vCPUs (AMD EPYC, Intel Xeon).", "r²SCAN+rVV10 points that settle a minimum, and its search for lower states, in the DFT code, 2 runs (65 atoms): 41 to 52 s each on one H100.", "r²SCAN+rVV10 points that settle a saddle, and its search for lower states, in the DFT code (65 atoms): 71 s on one H100.", "r²SCAN+rVV10 single point of a clean slab, with the search for lower states, in the DFT code (64 atoms): 367 s on 16 vCPUs (AMD EPYC).", "r²SCAN+rVV10 states of a free atom in the DFT code (1 atoms): 35 s on 8 vCPUs (AMD EPYC).", "r²SCAN+rVV10 single points for the adatom's vibrations in the DFT code, 2 runs (65 atoms): 23 to 41 s each on one H100.", "PBEsol relaxation of a bulk metal in the DFT code (2 atoms): 9 s on 8 vCPUs (AMD EPYC).", "PBEsol relaxation of a clean slab, 2 runs (64 atoms): 19 to 189 s each on 16 vCPUs (AMD EPYC).", "PBEsol single point of a clean slab, with the search for lower states, in the DFT code (64 atoms): 184 s on 16 vCPUs (AMD EPYC).", "PBEsol states of a free atom in the DFT code (1 atoms): 15 s on 8 vCPUs (AMD EPYC).", "PBEsol points that settle a minimum, and its search for lower states, in the DFT code (65 atoms): 29 s on one H100.", "PBEsol points that settle a saddle, and its search for lower states, in the DFT code (65 atoms): 34 s on one H100.", "RPBE relaxation of a bulk metal in the DFT code (2 atoms): 8 s on 8 vCPUs (AMD EPYC).", "RPBE relaxation of a clean slab, 2 runs (64 atoms): 14 to 177 s each on 16 vCPUs (AMD EPYC).", "RPBE single point of a clean slab, with the search for lower states, in the DFT code (64 atoms): 188 s on 16 vCPUs (AMD EPYC).", "RPBE states of a free atom in the DFT code (1 atoms): 13 s on 8 vCPUs (AMD EPYC).", "RPBE points that settle a minimum, and its search for lower states, in the DFT code (65 atoms): 27 s on one H100.", "RPBE points that settle a saddle, and its search for lower states, in the DFT code (65 atoms): 43 s on one H100."]}